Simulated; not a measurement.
{"formula": "Sr6CrRu2O12", "space_group": "C2/m", "property": "magnetic moments under pressure", "method": {"name": "r²SCAN+U (U = 1 eV on Cr), from cells of slightly less and more volume with the shape and atoms relaxed, at 0 K", "program": "dft", "known_error": "In our tests of r²SCAN on three strongly magnetic metals, the net moment's fall with pressure was within 12% of the measured one in two of them, but three times too small in YFe₂, and in 29 crystals whose d ln m/d ln V was 1 or more, another meta-GGA found no magnetic order in half, and typically differed by a factor of two in the rest."}, "notes": ["The remaining notes are on the crystal's structure and ground state.", "r²SCAN+U can choose the wrong magnetic order, or give one to a crystal that really has none."], "caution": "Some of these results are doubtful; see the notes after them.", "values": {"log_moment_slope_with_log_volume": 0.67, "hydrostatic_bulk_modulus_GPa": 129}, "structure": {"cell": {"a": 16.472, "b": 5.49, "c": 6.868, "beta": 113.56}, "sites": [["Sr", "4i", 0.1152, 0, 0.7077], ["Sr", "4i", 0.2115, 0, 0.289], ["Sr", "4i", 0.4517, 0, 0.7117], ["Cr", "2a", 0, 0, 0], ["Ru", "4i", 0.3346, 0, 1.0004], ["O", "4e", 0.25, 0.25, 0], ["O", "4i", 0.0541, 0, 0.3218], ["O", "4i", 0.2804, 0, 0.6809], ["O", "4i", 0.3862, 0, 0.3186], ["O", "8j", 0.083, 0.2502, -0.0002]], "relaxed_in": "r²SCAN+U (U = 1 eV on Cr)", "starting_structure": "a guess, made by putting other elements into another crystal's structure, and relaxing or resizing it with learned potentials"}, "ground_state": {"method": "r²SCAN+U", "program": "dft", "energy_above_hull_meV_per_atom": 6, "magnetic_order": "ferrimagnetic", "kind_of_order_is_decided_in_this_method": false}, "notes_on_the_results": {"notes": ["With 2% less and more volume (steps of 0.02 in ln V), and the shape and atoms relaxed, in the same magnetic order, the pressure changes by +2.68 and −2.49 GPa, which is a bulk modulus of 129 GPa. Each 1% of volume changes a by 0.40%, b by 0.37% and c by 0.26%, and the angles too.", "The integral of the spin density's size, which is 0.37 μB per atom, changes by −1.54% when squeezed and by +1.14% when stretched, so d ln m/d ln V is 0.67. The net moment doesn't change.", "Its elastic constants didn't settle whether the structure is mechanically stable, and these results are for it with its symmetry kept.", "The remaining notes are on the crystal's structure and ground state.", "The magnetic order is undecided, since the lowest states are too close to rank with confidence.", "The crystal comes out as a metal with its U, which suits insulators: a U favours moments, and an order of charges or orbitals that would open a gap can be missed.", "The ground state leaves out spin–orbit coupling, which is strong on Ru, and can change or remove the moments, and with them the order and any gap."]}, "run_times": {"this_property": ["r²SCAN+U relaxation in a fixed cell, 9 runs (21 atoms, 315 k-points, spin-polarised): from 82 s (4 steps) to 2.1 min (5 steps) on 16 vCPUs (AMD EPYC), summing to 15 min."]}}